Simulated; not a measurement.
{"formula": "ZrNbMo", "space_group": "Imma", "property": "electric field gradients and quadrupole couplings", "method": {"name": "r²SCAN", "program": "dft", "known_error": "In our tests on 74 crystals, 83 quadrupole couplings of various elements lay typically 10% from the measured ones, and within 25% four times in five, though small ones can be far off."}, "notes": ["The gradients are for atoms at rest. Vzz is the tensor's principal value of largest size. A coupling is the size of eQVzz/h, for the isotope's tabulated quadrupole moment Q (Stone, IAEA, INDC(NDS)-0833, 2021)."], "caution": "Some of these results are doubtful; see the notes after them.", "values": {"sites": {"Zr": {"Vzz_1e21_V_per_m2": 0.6, "asymmetry": 0.55, "isotope": "91Zr", "quadrupole_coupling_size_MHz": 2.54, "highest_NQR_line_MHz": 0.724}, "Nb": {"Vzz_1e21_V_per_m2": 1.74, "asymmetry": 0.44, "Vzz_axis": "towards a neighbouring Nb", "isotope": "93Nb", "quadrupole_coupling_size_MHz": 13.5, "highest_NQR_line_MHz": 2.21}, "Mo": {"Vzz_1e21_V_per_m2": 5.88, "asymmetry": 0.05, "isotope": "95Mo", "quadrupole_coupling_size_MHz": 3.13, "highest_NQR_line_MHz": 0.938}}}, "structure": {"cell": {"a": 5.361, "b": 5.581, "c": 7.688}, "sites": [["Zr", "4e", 0, 0.25, 0.6237], ["Nb", "4a", 0, 0, 0], ["Mo", "4c", 0.25, 0.25, 0.25]], "relaxed_in": "r²SCAN", "starting_structure": "a calculated one from the Alexandria database"}, "ground_state": {"method": "r²SCAN", "program": "dft", "energy_above_hull_meV_per_atom": 16, "magnetic_order": "none"}, "notes_on_the_results": {"notes": ["By Löwdin's projections, Nb's d orbitals hold 4.40 electrons, and dxy + dx²−y² − (dxz + dyz)/2 − dz² is −0.07, with z along the axis of Vzz. These counts move charge from anions to cations, so they compare only between sites with like neighbours, and to about 0.03 electron. A positive imbalance makes Vzz more positive, but uneven p orbitals, which aren't counted, often outweigh it.", "At Zr and Mo, a coarser mesh of k-points may change the gradient by up to a quarter, or by 0.04 × 10²¹ V/m² where it is small."]}, "run_times": {"this_property": ["r²SCAN single point with electric field gradients, 2 runs (6 atoms): 11 s (12×12×12 k-mesh) and 16 s (15×15×15 k-mesh) on 16 vCPUs (AMD EPYC).", "r²SCAN single point (6 atoms, 9×9×9 k-mesh): 21 s on 4 vCPUs (AMD EPYC).", "Together these used 8.6 vCPU-minutes."]}}